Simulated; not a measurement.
{"formula": "InP", "space_group": "F-43m", "property": "point defect", "of": {"defect": "C on P's site"}, "method": {"name": "r²SCAN+rVV10 supercell at one k-point, searched from several starting structures in PBEsol, corrected for its size, and set against HSE06's band edges, with the energies of the states that are stable or nearly so from a larger supercell of 128 atoms", "program": "VASP 6.6.1, with our DFT code for the band edges and the permittivity, and pydefect 0.10.1 for the correction", "known_error": "Twenty-four acceptors' levels were 0.26 eV from measured ones on average, and mostly too deep; formation energies were 0.5 eV off for Schottky and Frenkel pairs, nearly all in halides, and a like calculation of neutral oxygen vacancies was 0.8 eV off; those tests had no larger supercell, with which 21 acceptors' error fell from 0.22 to 0.16 eV."}, "notes": ["Charges from +1 to −1 were calculated, in a supercell of 54 atoms whose images lie 12.5 Å apart. There, at one mean-value k-point, away from Γ, VASP relaxed eight defect structures with PBEsol, and then, with r²SCAN+rVV10, the best at each charge that the defect held. A relaxation stops, often at its first step in the second functional, once it is predicted to gain under 4 meV more in the first or 8 meV in the second, and that gain is counted. One that runs out of steps may have up to 50 meV left. The size correction (after Kumagai and Oba) uses a static permittivity of 12.5.", "Only the nearest neighbours are listed, so longer bonds may be left out."], "caution": "Some of these results are doubtful; see the notes after them.", "values": {"host_band_gap_eV": 1.42, "stable_charges": [0, -1], "transition_levels": [{"charges": "0/-1", "above_valence_band_eV": 0.04, "below_conduction_band_eV": 1.37, "kind": "shallow acceptor"}], "formation_energy_with_fermi_level_at_valence_band_top_eV": {"0": 3.07, "-1": 3.12}, "formation_energy_with_fermi_level_in_mid_gap_eV": 2.41, "growth_for_these_energies": {"favours_the_defect": "most", "chemical_potentials_from_elements_at_0_K_eV": {"C": 0.0, "P": -0.7}, "in_equilibrium_with": ["elemental C", "elemental In"]}}, "measured": ["Measured on InP (F-43m): defect level above the valence band 41.3 meV (for C, acceptor).", "Measured on InP (F-43m): defect level above the valence band 0.041 eV (for C, acceptor).", "Measured on InP (F-43m): defect level above the valence band 43 meV (for C, acceptor, photoluminescence).", "Measured on InP (F-43m): defect level above the valence band 43 meV, or 0.043 eV (for C, acceptor, photoluminescence)."], "structure": {"cell": {"a": 5.886}, "sites": [["In", "4a", 0, 0, 0], ["P", "4c", 0.25, 0.25, 0.25]], "relaxed_in": "r²SCAN+rVV10", "starting_structure": "a measured one from the Crystallography Open Database"}, "ground_state": {"method": "r²SCAN+rVV10", "program": "our DFT code", "energy_above_hull_meV_per_atom": 0, "magnetic_order": "none"}, "notes_on_the_results": {"notes": ["Aligned by the mean electrostatic potential, HSE06's valence-band top lies 0.23 eV below r²SCAN+rVV10's, and its conduction-band bottom 0.12 eV above r²SCAN+rVV10's, whose gap is 1.07 eV with the supercell's settings. Unless it is said below, a deep level stays put while those edges move, so its depth changes by that edge's shift.", "With r²SCAN+rVV10, VASP also relaxed the states that are stable or nearly so in a larger supercell, of 128 atoms whose images lie 16.6 Å apart, and corrected them likewise. That changed their energies by −0.06 eV at −1. The results include those changes, while the structures and any other state's energy are the first cell's. Counting from the valence-band top, the first cell alone gave (0/−1) shallow, about 0.045 eV from the valence-band top by a hydrogen-like model.", "The level (0/−1) is shallow: no deeper state of its hole was found by a search that began in PBEsol, and a hydrogen-like model with a calculated band mass of 0.52 free-electron masses binds it by roughly 0.045 eV.", "At a charge of −1, it has 4 In at 2.23 Å, where P had 4 In at 2.55 Å.", "With the Fermi level at the valence-band top, the formation energy is 4.22 eV at a charge of +1. By these runs that charge is never stable, and in a larger cell the defect may not keep it.", "The remaining notes are on the crystal's structure and ground state.", "At its size, the gap in r²SCAN+rVV10 is typically 20 to 40% too narrow, by our tests, and can be under half the real one."]}, "run_times": {"this_property": ["Our DFT code, r²SCAN single point, 2 runs (2 atoms): 2 s (6×6×6 k-mesh) and 3 s (9×9×9 k-mesh) on 4 vCPUs (Intel Xeon).", "Our DFT code, r²SCAN single point with band energies, 3 runs (2 atoms): from 4 s (7×7×7 k-mesh, bands at 4 k-points) to 7 s (6×6×6 k-mesh, bands at 45 k-points) on 4 vCPUs, summing to 17 s.", "Our DFT code, HSE06 single point with band energies (2 atoms, 7×7×7 k-mesh, bands at 2 k-points): 11 s on 16 vCPUs (AMD EPYC).", "Our DFT code, r²SCAN DFPT Γ-point phonons, permittivity and Born charges with their ground state (2 atoms, 432 k-points, 2,000-point k-mesh for the density and further k-points of its own for the field's response): 14 s on 4 vCPUs (AMD EPYC).", "pydefect, finite-size charge corrections, 8 runs: 2 to 3 s each on 4 vCPUs (Intel Xeon), summing to 17 s.", "Its runs, timed or not, include those on the perfect crystal, and any on an element, but not those behind its hull of competing phases."]}}